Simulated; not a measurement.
{"formula": "Fe2NiPd", "space_group": "I4/mmm", "property": "magnetic ground state among collinear orders", "method": {"name": "r²SCAN", "program": "dft", "known_error": "On metals of V to Ni other than oxides and halides in our tests, it told rightly whether a magnet has a net moment or is an antiferromagnet in 82 of 96, made strong magnets' net moments 14% too large on average, and gave moments to 13 of 22 that have no magnetic order. Its competing phases and elements may have used any of our builds. Put on one zero, their energies agreed within 0.13 meV per atom in nine of ten, but about one magnetic run in fifty ended in another state."}, "notes": ["The moments are spins alone, and a site's is that within a sphere whose radius is about 0.4 of its atom's shortest bond.", "Moments that are too large can reverse the polarisation's sign, as they do in iron.", "r²SCAN puts the magnetic metals Cr, Fe and Co too low in energy beside many of their compounds, so one that has been made can seem unstable, most of all where that element is among its competing phases.", "In our tests r²SCAN made most magnetic metals' net moments too large, a few by over half. A weak moment can be several times too large, and even a large one may not be real."], "caution": "Some of these results are doubtful; see the notes after them.", "values": {"magnetic_order": "ferromagnetic", "kind_of_order_is_decided_in_this_method": true, "net_moment_μB_per_formula_unit": 7.02, "magnetisation_T": 1.64, "site_moments_μB": {"Fe": 3.11, "Ni": 0.83, "Pd": 0.33}, "spin_polarisation_at_fermi_level_percent": -57, "list_of_orders": [{"order": "parallel spins", "energy_meV_per_magnetic_atom": 0}, {"order": "spins opposed in 1/4 of the Fe–Fe pairs at 2.60 Å and none at 3.69 Å", "energy_meV_per_magnetic_atom": 115}, {"order": "spins opposed in none of the Fe–Fe pairs at 2.60 Å and all at 3.69 Å", "energy_meV_per_magnetic_atom": 133}, {"order": "spins opposed in half of the Fe–Fe pairs at 2.60 Å and none at 3.69 Å", "energy_meV_per_magnetic_atom": 164}, {"order": "spins opposed in all of the Fe–Fe pairs at 2.60 Å and all at 3.69 Å", "energy_meV_per_magnetic_atom": 201}]}, "structure": {"cell": {"a": 3.671, "c": 7.4}, "sites": [["Fe", "4d", 0, 0.5, 0.25], ["Ni", "2a", 0, 0, 0], ["Pd", "2b", 0, 0, 0.5]], "relaxed_in": "r²SCAN", "starting_structure": "a calculated one from the Alexandria database"}, "ground_state": {"method": "r²SCAN", "program": "dft", "energy_above_hull_meV_per_atom": 30}, "notes_on_the_results": {"notes": ["By their coarse meshes of k-points, the list's energies can be several meV off.", "The polarisation is averaged over about 0.1 eV, and is negative since it favours the minority spin.", "This is the lowest state found from 12 collinear starts. The list's distances and energies, per Fe or Ni atom, are from rougher runs with fewer k-points, on the structure relaxed from parallel spins. With the two compared states relaxed and with the full k-points, the best other state of short period (spins opposed in none of the pairs at 2.60 Å and all at 3.69 Å) lies 131 meV per Fe or Ni atom higher. An order that turns over less often, as with two layers up and two down, or unevenly, as with one spin in four, lies closer to parallel spins, at +115 meV per Fe or Ni atom in the rougher runs, but isn't counted as the best other state. The list leaves out further states, from +175 up."]}}